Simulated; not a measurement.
{"formula": "Na2Ga2GeO6", "space_group": "C2/m", "property": "point defect", "of": {"defect": "Na on Ga's site"}, "method": {"name": "r²SCAN supercell at one k-point, searched from several starting structures in PBEsol, corrected for its size, and set against HSE06's band edges", "program": "VASP 6.6.1, with our DFT code for the band edges and the permittivity, and pydefect 0.10.1 for the correction", "known_error": "This sort of defect wasn't checked systematically, but donors' levels deeper than 0.1 eV were 0.4 eV from measured ones on average, and anion vacancies' 0.6 eV, and localised holes were up to 0.8 eV too deep; formation energies were 0.5 eV off for Schottky and Frenkel pairs, nearly all in halides, and a like calculation of neutral oxygen vacancies was 0.8 eV off."}, "notes": ["Charges from 0 to −2 were calculated, in a supercell of 88 atoms whose images lie 10.1 Å apart. There, at one mean-value k-point, away from Γ, VASP relaxed eleven defect structures with PBEsol, and then, with r²SCAN, the best at each charge that the defect held. A relaxation stops, often at its first step in the second functional, once it is predicted to gain under 4 meV more in the first or 8 meV in the second, and that gain is counted. One that runs out of steps may have up to 50 meV left. The size correction (after Kumagai and Oba) uses a static permittivity of 5.2 to 11.1 by axis.", "The remaining notes are on the crystal's structure and ground state.", "The gap in r²SCAN is typically 20 to 30% too narrow, by our tests."], "caution": "Some of these results are doubtful; see the notes after them.", "structure": {"cell": {"a": 5.074, "b": 8.725, "c": 5.719, "beta": 107.57}, "sites": [["Na", "4g", 0, 0.1696, 0], ["Ga", "4h", 0, 0.3344, 0.5], ["Ge", "2c", 0, 0, 0.5], ["O", "4i", 0.254, 0, 0.3145], ["O", "8j", 0.222, 0.1626, 0.6887]], "relaxed_in": "r²SCAN", "starting_structure": "a calculated one from the Alexandria database"}, "values": {"host_band_gap_eV": 5.15, "stable_charges": [0, -1, -2], "further_charges_may_be_stable": true, "transition_levels": [{"charges": "0/-1", "above_valence_band_eV": null, "below_conduction_band_eV": null}, {"charges": "-1/-2", "above_valence_band_eV": 2.39, "below_conduction_band_eV": 2.76, "kind": "hole localised at the defect"}], "formation_energy_with_fermi_level_at_valence_band_top_eV": {"0": null, "-1": 5.09, "-2": 7.47}, "formation_energy_with_fermi_level_in_mid_gap_eV": 2.32, "growth_for_these_energies": {"favours_the_defect": "most", "chemical_potentials_from_elements_at_0_K_eV": {"Na": -2.44, "Ga": -3.6}, "in_equilibrium_with": ["the phases into which the crystal would decompose, in its place", "O₂ gas at 1000 K and 1 bar", "solid NaGaGeO₄ (structure by analogy)", "solid Na₂GeO₃ from the Materials Project"]}, "opposite_growth": {"chemical_potentials_from_elements_at_0_K_eV": {"Na": -1.6, "Ga": -0.94}, "in_equilibrium_with": ["the phases into which the crystal would decompose, in its place", "elemental Ge", "solid NaGaO₂ from the Materials Project", "solid NaGaGeO₄ (structure by analogy)", "solid Ga₂O₃ from the Materials Project"], "adds_to_formation_energy_eV": 1.81}, "unpaired_electrons": {"-1": 1, "-2": 0}, "capture_of_a_carrier": {"charge_before": -1, "captures": "electron", "zero_phonon_line_eV": 2.76, "relaxation_energy_eV": 1.21, "mean_phonon_energy_meV": 58, "huang_rhys_factor": 20.7, "classical_barrier_to_nonradiative_capture_eV": 0.5, "emission_peak_if_radiative_eV": 1.56, "emission_width_at_300_K_eV": 0.69}}, "ground_state": {"method": "r²SCAN", "program": "our DFT code", "energy_above_hull_meV_per_atom": 12, "magnetic_order": "none"}, "notes_on_the_results": {"notes": ["Aligned by the mean electrostatic potential, HSE06's valence-band top lies 0.80 eV below r²SCAN's, and its conduction-band bottom 0.28 eV above r²SCAN's, whose gap is 4.07 eV with the supercell's settings. Unless it is said below, a deep level stays put while those edges move, so its depth changes by that edge's shift.", "The level (0/−1) isn't given: a further hole may well be held like the one before it, but this method can't show how deeply. At the level (−1/−2) the hole is localised on a single O (one with 1 Ga, 1 Ge and 3 Na neighbours). Its energy is taken from the orbital that it empties, in the distorted cell with that orbital filled, since r²SCAN would spread it out, and moves with the valence-band top from r²SCAN to HSE06. It isn't known whether the defect can turn positive.", "At a charge of −2, it has 6 O at 2.18 to 2.21 Å, where Ga had 6 O at 1.99 to 2.02 Å. At a charge of −1 the defect has the localised hole. 80% of its orbital is on one O, with 8% on another O nearby. The first O's bond to Ge, of 1.87 Å, lengthens by 0.10 Å, its bond to Ga, of 1.96 Å, lengthens by 0.17 Å, and its 3 bonds to Na, of 2.20 to 2.38 Å, lengthen by between 0.02 and 0.12 Å.", "These energies put the crystal 12 meV per atom above its competing phases of other formulas, which is within the functional's error, so it is taken as level with them, which narrows the chemical potentials' range or fixes them.", "At a charge of −1 the defect can capture an electron from the conduction-band bottom, which frees 2.76 eV. The atoms then move, by 2.0 amu^½ Å in mass-weighted distance, and give 1.21 eV to phonons, so the emission peaks at 1.56 eV. Of that relaxation, 0.41 eV is the correction for the cell's size, mostly for the ions' polarisation beyond it. The motion and its forces are only those within the cell. By the forces that set off that motion, the phonons' mean energy is 58 meV, and so the Huang–Rhys factor is 21. That makes the band 0.62 eV wide at half its height in the cold, and 0.69 eV at 300 K. The two states' parabolas cross 0.50 eV up, which is the classical barrier to capture without light. Any error in HSE06's gap passes into these energies. Stiff modes rule the phonons' mean energy, so the Huang–Rhys factor is a lower bound. In our tests in GaN, this method's emission peaks were 0.15 to 0.9 eV too low.", "These further numbers aren't settled. A state at a charge of 0 isn't counted, since this method can't put a further, loosely held hole on the same footing as the trapped first one. If it is counted, then by r²SCAN's own states, at 0, −1 and −2, without the trapped one, (0/−1) lies 0.37 eV above the valence-band top. A carrier in a wide orbital is counted from its band edge there, and moves with it from r²SCAN to HSE06. The energy of so spread a hole depends on the cell. At its one k-point, the perfect crystal's highest filled level lies 0.06 eV below the valence-band top.", "By this method a hole also traps itself in the perfect crystal, by 0.71 eV, so no more than the rest of its depth binds it to the defect.", "These numbers aren't settled, and are only for information. With the Fermi level at the valence-band top, the formation energy came out at 4.84 eV or less at a charge of 0. A bound isn't a run's energy, but that of the next charge with a weakly bound carrier added.", "O₂ is taken as no richer than at 1000 K and 1 bar, and all else is at 0 K. With the Fermi level less than 1.41 eV below the conduction-band bottom its energy is below zero, so it would form until it had pushed the Fermi level back.", "Only the nearest neighbours are listed, so longer bonds may be left out. HSE06 often makes so wide a gap too narrow, by a few tenths of an eV or, in the widest, by over 2 eV, so levels may lie further from one edge or both than is given, and one just inside the true gap may be missed. The edges' error also passes into the formation energies of charged states, and of those with a shallow or localised carrier."]}, "run_times": {"this_property": ["Our DFT code, r²SCAN single point (11 atoms, 84 k-points): 10 s on 4 vCPUs (Intel Xeon).", "Our DFT code, HSE06 single point with band energies (11 atoms, 45 k-points, bands at 3 k-points): 18 s on 16 vCPUs (AMD EPYC).", "Our DFT code, r²SCAN single point with band energies (11 atoms, 180 k-points, bands at 4 k-points): 20 s on 4 vCPUs (Intel Xeon).", "Our DFT code, r²SCAN DFPT Γ-point phonons, permittivity and Born charges with their ground state (11 atoms, 84 k-points, further k-points of its own for the field's response): 32 s on 16 vCPUs (Intel Xeon).", "pydefect, finite-size charge corrections, 16 runs: 2 to 6 s each on 4 vCPUs, summing to 52 s.", "Its runs, timed or not, include those on the perfect crystal, and any on an element, but not those behind its hull of competing phases."]}}